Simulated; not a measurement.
{"formula": "Mg4Rh2In3", "space_group": "C2/m", "property": "plasma frequency and Fermi velocity", "method": {"name": "r²SCAN", "program": "The DFT code and BoltzTraP2 26.3.1", "known_error": "In our tests on 28 metals, its plasma frequencies missed the measured ones by 13% in the median and were mostly too high, most of all in the magnets Fe and FeSn, at 1.7 and 2.6 times the measured."}, "notes": ["BoltzTraP2 interpolated the bands from 2482 irreducible k-points. The sums over the Fermi surface are at 300 K, without spin–orbit coupling. The plasma frequency is Drude's, unscreened. All electrons are taken to have one mean free path λ, which isn't calculated. Correlations that make electrons heavier are left out."], "structure": {"cell": {"a": 13.989, "b": 4.481, "c": 5.737, "beta": 101.17}, "sites": [["Mg", "4i", 0.2142, 0, 0.1774], ["Mg", "4i", 0.4174, 0, 0.6385], ["Rh", "4i", 0.3991, 0, 0.1021], ["In", "2a", 0, 0, 0], ["In", "4i", 0.1507, 0, 0.6669]], "relaxed_in": "r²SCAN", "starting_structure": "a calculated one from the Alexandria database"}, "values": {"plasma_frequency_eV": 4.83, "rms_fermi_velocity_1e5_m_per_s": 6.28, "resistivity_times_mean_free_path_1e-16_ohm_m2": 14.3, "lowest_plasma_frequency_eV": 4.09, "highest_plasma_frequency_eV": 5.85, "resistivity_times_mean_free_path_along_best_axis_1e-16_ohm_m2": 10.4, "resistivity_times_mean_free_path_along_worst_axis_1e-16_ohm_m2": 18.9}, "ground_state": {"method": "r²SCAN", "program": "dft", "energy_above_hull_meV_per_atom": 17, "magnetic_order": "none"}, "notes_on_the_results": {"notes": ["The plasma frequency is 5.85 eV along b, 4.38 normal to the bc plane and 4.09 along c, with a root mean square of 4.83. On their own k-mesh, these sums have 0.44 states per eV and atom at the Fermi level.", "The resistivity times λ is 10.4 × 10⁻¹⁶ Ω m² along b, 16.3 at 15° from the normal to the bc plane and 18.9 at 15° from c, with a harmonic mean of 14.3."]}, "run_times": {"this_property": ["r²SCAN single point with band energies, 8 runs (9 atoms, 288 k-points): from 9 s (bands at 148 k-points) to 24 s (bands at 1,241 k-points) on 16 vCPUs (AMD EPYC), summing to 2.3 min.", "BoltzTraP2, band interpolation and Boltzmann transport, 4 runs (9 atoms, 6 bands): from 8 s (321 irreducible k-points) to 36 s (2,482 irreducible k-points) on 4 vCPUs (AMD EPYC), summing to 66 s.", "Together these used 41 vCPU-minutes."]}}